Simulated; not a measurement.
{"formula": "Nb10Ge6C", "space_group": "P-31m", "property": "electric field gradients and quadrupole couplings", "method": {"name": "r²SCAN", "program": "dft", "known_error": "In our tests on 74 crystals, 83 quadrupole couplings of various elements lay typically 10% from the measured ones, and within 25% four times in five, though small ones can be far off."}, "notes": ["The gradients are for atoms at rest. Vzz is the tensor's principal value of largest size. A coupling is the size of eQVzz/h, for the isotope's tabulated quadrupole moment Q (Stone, IAEA, INDC(NDS)-0833, 2021). A site's number counts its element's sites in the structure's order."], "caution": "Some of these results are doubtful; see the notes after them.", "values": {"sites": {"Nb1": {"Vzz_1e21_V_per_m2": -5.79, "asymmetry": 0.0, "Vzz_axis": "along c (towards a neighbouring Nb)", "isotope": "93Nb", "quadrupole_coupling_size_MHz": 44.8, "highest_NQR_line_MHz": 7.47}, "Nb2": {"Vzz_1e21_V_per_m2": -4.13, "asymmetry": 0.0, "Vzz_axis": "along c (towards a neighbouring Nb)", "isotope": "93Nb", "quadrupole_coupling_size_MHz": 32.0, "highest_NQR_line_MHz": 5.33}, "Nb3": {"Vzz_1e21_V_per_m2": 4.43, "asymmetry": 0.76, "Vzz_axis": "at 77° to its shortest bond (to C)", "isotope": "93Nb", "quadrupole_coupling_size_MHz": 34.3, "highest_NQR_line_MHz": 5.43}, "Ge": {"Vzz_1e21_V_per_m2": 9.42, "asymmetry": 0.87, "isotope": "73Ge", "quadrupole_coupling_size_MHz": 44.7, "highest_NQR_line_MHz": 6.96}, "C": {"Vzz_1e21_V_per_m2": -0.31, "asymmetry": 0.0}}}, "structure": {"cell": {"a": 7.679, "c": 5.307}, "sites": [["Nb", "2c", "1/3", "2/3", 0], ["Nb", "2d", "1/3", "2/3", 0.5], ["Nb", "6k", 0.2385, 0, 0.2422], ["Ge", "6k", 0.3982, 0, 0.7438], ["C", "1a", 0, 0, 0]], "relaxed_in": "r²SCAN", "starting_structure": "a calculated one from the Materials Project"}, "ground_state": {"method": "r²SCAN", "program": "dft", "energy_above_hull_meV_per_atom": 0, "magnetic_order": "none"}, "notes_on_the_results": {"notes": ["By Löwdin's projections, Nb1's d orbitals hold 4.39 electrons, and dxy + dx²−y² − (dxz + dyz)/2 − dz² is −0.14, with z along the axis of Vzz; Nb2's d orbitals hold 4.48 electrons, and dxy + dx²−y² − (dxz + dyz)/2 − dz² is −0.06, with z along the axis of Vzz; Nb3's d orbitals hold 4.26 electrons, and dxy + dx²−y² − (dxz + dyz)/2 − dz² is +0.04, with z along the axis of Vzz. These counts move charge from anions to cations, so they compare only between sites with like neighbours, and to about 0.03 electron. A positive imbalance makes Vzz more positive, but uneven p orbitals, which aren't counted, often outweigh it.", "At Ge and C, a coarser mesh of k-points may change the gradient by up to a quarter, or by 0.04 × 10²¹ V/m² where it is small.", "Where the asymmetry is near 1, Vzz's sign and axis say little."]}, "run_times": {"this_property": ["r²SCAN single point with electric field gradients, 2 runs (17 atoms): 14 s (490 k-points) and 17 s (768 k-points) on 16 vCPUs (AMD EPYC).", "r²SCAN single point (17 atoms, 490 k-points): 20 s on 16 vCPUs (AMD EPYC).", "Together these used 14 vCPU-minutes."]}}